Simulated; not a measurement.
{"material": "amorphous Zr₀.₆Al₀.₄O₁.₈ on Si", "family": "amorphous insulators on silicon, germanium and other cubic channels", "design": {"channel": "Si", "host": "Zr", "guest": "Al", "share": 0.4, "nitrogen": 0}, "what": "one periodic stack of amorphous Zr₀.₆Al₀.₄O₁.₈ and Si(001), with two interfaces", "formula": "Al16Zr24O88Si88", "method": "A stack is periodic, with two abrupt interfaces on Si(001), and has no native oxide, interlayer, hydrogen or fixed charge. The insulator has just enough extra anions to take the electrons of the faces' cut bonds. The insulator was melted and quenched between the faces by the learned potential PET-MAD, with every mass set to 25 u, under restraints that keep the channel whole, its back bonds free of anions, the anions apart and the film unpolarised. Then r²SCAN relaxed it for up to about eight steps at one k-point, with the channel's inner planes held, and lined up the two sides by the potentials at their atoms. The insulator's edges are medians over 6 cells of the glass alone, which PET-MAD quenched and r²SCAN relaxed. They are from PBE0 with 1/ε∞ of exact exchange, in one snapshot of PET-MAD's zero-point and 300 K vibrations. The channel's edges are HSE06's at r²SCAN's lattice, with the valence edge raised as spin–orbit coupling raises r²SCAN's. The code is our DFT code, but for the channel's lattice and spin–orbit shift and the glass's ε∞, which are VASP's.", "check_against_measurements": {"summary": "This method failed its check, against internal photoemission from one group on 12 channels and photoemission from seven groups on silicon. Between channels, a change in the insulator's conduction edge over the channel's valence edge was 0.68 eV off (root mean square), where 0.5 was allowed and predicting no change gives 0.70. A change of insulator was 0.69 eV off for electrons, against 0.64, and 0.87 for holes, against 0.92. Without silica, both were about twice as far off as predicting no change. Against internal photoemission, the conduction edges of insulators other than silica lay 0.5 eV too low on silicon, on average, and 0.5 eV too high on germanium. Barriers for holes were 0.7 eV too high on average, and Al₂O₃'s and HfO₂'s on silicon 0.9 to 2.3 eV too high. Nine of the alloy channels weren't compared, SiGe among them. The channel's gap, which the barrier for electrons subtracts, is unchecked, as are the density, the permittivity and the bonds.", "properties": {}}, "caveats": ["The potential feels no long-range field, and it sets where the ions near the interface end up, and so the interface's dipole. Melting eight pairs again in r²SCAN moved their mean barriers by up to 0.7 eV, and the standard errors leave that out.", "A stack has a gap if r²SCAN gives it over 0.3 eV at its one k-point. The others are averaged in, and the mean is unsound if they are the majority.", "By our own rule, a cell is partly crystallised if its cations' strongest Bragg peak is over half a perfect crystal's. Glassy ones have 0.15 to 0.4 of it, and some lie between.", "The hybrid's gaps of these glasses can miss those of real films by about 2 eV either way. Silica's is 9.9 eV against a measured 8.9 (Afanas'ev and Stesmans, 2000)."], "why_null": "On silicon, melts by this potential put the conduction edges of Al₂O₃, AlN and ZrO₂ 0.9 to 1.7 eV below those from internal photoemission, so such melts' barriers are left null where the cations are mostly Al or mostly Zr.", "against_photoemission": "This very pair wasn't compared. In the check's ZrO₂ on Si, the insulator's conduction edge over the channel's valence edge is 0.57 eV below the median of 3 series of measurements (whose values span 1.0 eV), and the barrier for holes is 0.30 eV above the median of 3 series of measurements (whose values span 0.6 eV). This design may miss by another amount.", "this_stack": {"electron_barrier_ev": null, "hole_barrier_ev": null, "r2scan_gap_at_one_k_point_ev": 1.123}, "mean_of_all_stacks": {"electron_barrier_ev": null, "hole_barrier_ev": null, "percent_with_a_gap": 100.0}, "partly_crystallised": false, "strongest_bragg_peak_of_the_cations": 0.208, "mean_atom_of_the_channel_faces": {"bonds_to_insulator_anions": 2.0, "bonds_to_insulator_cations": 0.0, "bonds_along_the_face": 0.0, "share_with_under_four_bonds": 0.0}, "largest_force_left_ev_angstrom": 0.074, "quench_ps": 14.1, "structure_from_learned_potential": {"lattice_angstrom": [[10.88, 0.0, 0.0], [0.0, 10.88, 0.0], [0.0, 0.0, 29.2]], "sites_fractional": [["Si", 0.9839, 0.9826, 0.4739], ["Si", 0.2721, 0.2769, 0.4681], ["Si", 0.9743, 0.4948, 0.4593], ["Si", 0.2823, 0.7798, 0.4674], ["Si", 0.4858, 0.9911, 0.4691], ["Si", 0.7825, 0.2805, 0.4708], ["Si", 0.471, 0.4894, 0.4652], ["Si", 0.7704, 0.7776, 0.4695], ["Si", 0.1275, 0.3808, 0.4202], ["Si", 0.378, 0.132, 0.4216], ["Si", 0.1269, 0.8796, 0.4238], ["Si", 0.3735, 0.6322, 0.4181], ["Si", 0.6263, 0.3779, 0.424], ["Si", 0.8819, 0.1296, 0.4242], ["Si", 0.6293, 0.8847, 0.4222], ["Si", 0.8638, 0.6345, 0.4166], ["Si", 0.0048, 0.2499, 0.3742], ["Si", 0.2496, 0.0049, 0.3749], ["Si", 0.0034, 0.7536, 0.3739], ["Si", 0.25, 0.5039, 0.3723], ["Si", 0.5046, 0.2524, 0.3743], ["Si", 0.7542, 0.0066, 0.3747], ["Si", 0.5072, 0.7545, 0.3738], ["Si", 0.7439, 0.5013, 0.3728], ["Si", 0.125, 0.125, 0.326], ["Si", 0.375, 0.375, 0.326], ["Si", 0.125, 0.625, 0.326], ["Si", 0.375, 0.875, 0.326], ["Si", 0.625, 0.125, 0.326], ["Si", 0.875, 0.375, 0.326], ["Si", 0.625, 0.625, 0.326], ["Si", 0.875, 0.875, 0.326], ["Si", 0.0, 0.0, 0.2794], ["Si", 0.25, 0.25, 0.2794], ["Si", 0.0, 0.5, 0.2794], ["Si", 0.25, 0.75, 0.2794], ["Si", 0.5, 0.0, 0.2794], ["Si", 0.75, 0.25, 0.2794], ["Si", 0.5, 0.5, 0.2794], ["Si", 0.75, 0.75, 0.2794], ["Si", 0.125, 0.375, 0.2329], ["Si", 0.375, 0.125, 0.2329], ["Si", 0.125, 0.875, 0.2329], ["Si", 0.375, 0.625, 0.2329], ["Si", 0.625, 0.375, 0.2329], ["Si", 0.875, 0.125, 0.2329], ["Si", 0.625, 0.875, 0.2329], ["Si", 0.875, 0.625, 0.2329], ["Si", 0.0, 0.25, 0.1863], ["Si", 0.25, 0.0, 0.1863], ["Si", 0.0, 0.75, 0.1863], ["Si", 0.25, 0.5, 0.1863], ["Si", 0.5, 0.25, 0.1863], ["Si", 0.75, 0.0, 0.1863], ["Si", 0.5, 0.75, 0.1863], ["Si", 0.75, 0.5, 0.1863], ["Si", 0.125, 0.125, 0.1397], ["Si", 0.375, 0.375, 0.1397], ["Si", 0.125, 0.625, 0.1397], ["Si", 0.375, 0.875, 0.1397], ["Si", 0.625, 0.125, 0.1397], ["Si", 0.875, 0.375, 0.1397], ["Si", 0.625, 0.625, 0.1397], ["Si", 0.875, 0.875, 0.1397], ["Si", 0.9998, 0.9996, 0.0923], ["Si", 0.2527, 0.2439, 0.0911], ["Si", 0.0044, 0.4968, 0.0928], ["Si", 0.2505, 0.7462, 0.096], ["Si", 0.506, 0.9967, 0.0914], ["Si", 0.7517, 0.2452, 0.0928], ["Si", 0.506, 0.4993, 0.0949], ["Si", 0.753, 0.7447, 0.0919], ["Si", 0.1251, 0.3703, 0.0448], ["Si", 0.381, 0.1175, 0.0432], ["Si", 0.1263, 0.8654, 0.0498], ["Si", 0.3779, 0.624, 0.0517], ["Si", 0.6338, 0.3792, 0.048], ["Si", 0.8641, 0.1115, 0.0436], ["Si", 0.6273, 0.8653, 0.0439], ["Si", 0.8867, 0.624, 0.0454], ["Si", 0.9762, 0.2559, 0.0029], ["Si", 0.2687, 0.9614, 0.0031], ["Si", 0.9973, 0.7615, 0.997], ["Si", 0.2795, 0.4829, 0.0049], ["Si", 0.4888, 0.2764, 0.0035], ["Si", 0.7713, 0.9546, 0.9926], ["Si", 0.4768, 0.758, 0.0009], ["Si", 0.7783, 0.4847, 0.0003], ["O", 0.5638, 0.1236, 0.8804], ["Zr", 0.1808, 0.4362, 0.7383], ["O", 0.6372, 0.5792, 0.6806], ["O", 0.6123, 0.3135, 0.8159], ["O", 0.0317, 0.6437, 0.6576], ["O", 0.1795, 0.9963, 0.9606], ["O", 0.1901, 0.7848, 0.7015], ["Al", 0.6932, 0.9455, 0.7554], ["Zr", 0.5658, 0.3166, 0.8881], ["O", 0.6545, 0.7525, 0.8781], ["Zr", 0.2552, 0.9451, 0.6675], ["O", 0.7123, 0.9773, 0.9421], ["Zr", 0.9925, 0.799, 0.6968], ["O", 0.7931, 0.689, 0.6011], ["Zr", 0.6437, 0.6604, 0.8151], ["O", 0.8449, 0.6776, 0.7051], ["Zr", 0.0932, 0.0559, 0.9058], ["O", 0.1235, 0.3191, 0.7929], ["Al", 0.9858, 0.2303, 0.8024], ["Al", 0.7529, 0.3843, 0.748], ["Zr", 0.7124, 0.7522, 0.6613], ["O", 0.5037, 0.5558, 0.5136], ["O", 0.8827, 0.8685, 0.6479], ["Al", 0.3434, 0.596, 0.8174], ["O", 0.3736, 0.382, 0.4889], ["Zr", 0.9281, 0.3494, 0.909], ["O", 0.385, 0.8836, 0.4802], ["O", 0.9328, 0.1917, 0.7032], ["O", 0.7592, 0.3044, 0.887], ["O", 0.0786, 0.9803, 0.6943], ["O", 0.2313, 0.5978, 0.7726], ["O", 0.8288, 0.4074, 0.6976], ["Al", 0.9394, 0.5282, 0.6884], ["O", 0.0107, 0.5304, 0.747], ["O", 0.3725, 0.3682, 0.9969], ["O", 0.4374, 0.6972, 0.6942], ["Al", 0.7591, 0.3877, 0.8329], ["O", 0.7531, 0.2568, 0.6226], ["Zr", 0.2002, 0.3322, 0.8602], ["O", 0.4824, 0.5997, 0.7864], ["O", 0.9826, 0.0975, 0.609], ["O", 0.2878, 0.4921, 0.6849], ["O", 0.5923, 0.815, 0.7734], ["O", 0.8575, 0.9355, 0.7407], ["O", 0.5313, 0.6878, 0.9571], ["O", 0.3676, 0.3836, 0.7558], ["O", 0.0734, 0.4013, 0.6792], ["O", 0.8905, 0.8643, 0.9841], ["Zr", 0.3796, 0.101, 0.8645], ["Zr", 0.9458, 0.6024, 0.8068], ["Al", 0.9663, 0.0549, 0.7265], ["O", 0.0271, 0.5927, 0.4947], ["O", 0.7408, 0.2204, 0.5187], ["O", 0.8844, 0.4828, 0.6258], ["Zr", 0.9242, 0.9059, 0.8135], ["O", 0.2389, 0.7279, 0.5163], ["Al", 0.4133, 0.7152, 0.6298], ["O", 0.5369, 0.0468, 0.5167], ["O", 0.2569, 0.1025, 0.6221], ["O", 0.7067, 0.7183, 0.5137], ["O", 0.0004, 0.0762, 0.786], ["O", 0.465, 0.9219, 0.8619], ["O", 0.7408, 0.5427, 0.9513], ["O", 0.8769, 0.8785, 0.4888], ["O", 0.0957, 0.4346, 0.9059], ["Al", 0.634, 0.6265, 0.918], ["O", 0.2999, 0.3422, 0.5946], ["O", 0.3745, 0.863, 0.9853], ["Zr", 0.4687, 0.5047, 0.7084], ["O", 0.2303, 0.1796, 0.8989], ["O", 0.0118, 0.2268, 0.8634], ["O", 0.4968, 0.3964, 0.6476], ["O", 0.5168, 0.2695, 0.573], ["Al", 0.5404, 0.0396, 0.6902], ["O", 0.3936, 0.2989, 0.8674], ["Zr", 0.1863, 0.4658, 0.6237], ["O", 0.0638, 0.7075, 0.9519], ["Zr", 0.417, 0.2198, 0.6314], ["O", 0.4354, 0.1808, 0.6983], ["O", 0.633, 0.5072, 0.582], ["O", 0.5647, 0.7402, 0.6089], ["Zr", 0.642, 0.1256, 0.5645], ["O", 0.3751, 0.131, 0.8], ["O", 0.8806, 0.3724, 0.9823], ["Al", 0.6596, 0.6647, 0.566], ["O", 0.4085, 0.9434, 0.7067], ["O", 0.0036, 0.1997, 0.9511], ["O", 0.0301, 0.0253, 0.5264], ["O", 0.0031, 0.7674, 0.5692], ["O", 0.6111, 0.0857, 0.745], ["O", 0.3298, 0.8193, 0.7824], ["Zr", 0.9304, 0.2719, 0.6433], ["O", 0.8449, 0.3005, 0.7889], ["Zr", 0.9149, 0.9346, 0.5817], ["Zr", 0.6922, 0.4286, 0.6411], ["O", 0.31, 0.8349, 0.6216], ["O", 0.0425, 0.7893, 0.7725], ["O", 0.316, 0.7066, 0.8636], ["O", 0.609, 0.5179, 0.8722], ["O", 0.8931, 0.4712, 0.8547], ["O", 0.7428, 0.9701, 0.8193], ["O", 0.2729, 0.4945, 0.8544], ["O", 0.0925, 0.561, 0.5785], ["Zr", 0.454, 0.4478, 0.5676], ["O", 0.6041, 0.3675, 0.7266], ["O", 0.7478, 0.9773, 0.5733], ["O", 0.3556, 0.5777, 0.6041], ["O", 0.5537, 0.2692, 0.9541], ["O", 0.0688, 0.3141, 0.5964], ["O", 0.6422, 0.9025, 0.6942], ["Zr", 0.1714, 0.6168, 0.9037], ["O", 0.7467, 0.5135, 0.7886], ["O", 0.8228, 0.7384, 0.8107], ["O", 0.963, 0.9522, 0.8761], ["O", 0.2119, 0.2117, 0.5125], ["O", 0.8841, 0.389, 0.4825], ["O", 0.5441, 0.0798, 0.6298], ["Al", 0.1961, 0.7506, 0.7587], ["Zr", 0.6448, 0.9528, 0.8784], ["Al", 0.1025, 0.6742, 0.5357], ["O", 0.2278, 0.9662, 0.8625], ["Al", 0.9494, 0.6288, 0.6028], ["O", 0.0571, 0.6663, 0.8524], ["Zr", 0.4945, 0.239, 0.7653], ["Al", 0.4549, 0.8103, 0.7385], ["O", 0.2657, 0.5521, 0.9571], ["Zr", 0.1345, 0.1611, 0.5712], ["Al", 0.329, 0.8534, 0.8428]]}, "structure_after_r2scan": {"lattice_angstrom": [[10.88, 0.0, 0.0], [0.0, 10.88, 0.0], [0.0, 0.0, 29.2]], "sites_fractional": [["Si", 0.9792, 0.9801, 0.4714], ["Si", 0.2701, 0.2779, 0.4668], ["Si", 0.9724, 0.4944, 0.4573], ["Si", 0.2787, 0.7804, 0.4665], ["Si", 0.4833, 0.9904, 0.4667], ["Si", 0.78, 0.2809, 0.4694], ["Si", 0.47, 0.4922, 0.465], ["Si", 0.7672, 0.774, 0.4669], ["Si", 0.1262, 0.3809, 0.4197], ["Si", 0.3761, 0.133, 0.4209], ["Si", 0.1245, 0.879, 0.423], ["Si", 0.3715, 0.6329, 0.418], ["Si", 0.6238, 0.379, 0.4241], ["Si", 0.8788, 0.1296, 0.4236], ["Si", 0.6273, 0.8837, 0.4211], ["Si", 0.8624, 0.6332, 0.4149], ["Si", 0.0039, 0.2493, 0.3737], ["Si", 0.2488, 0.0043, 0.3743], ["Si", 0.0025, 0.7529, 0.373], ["Si", 0.2498, 0.5031, 0.372], ["Si", 0.5038, 0.2527, 0.3739], ["Si", 0.7533, 0.0056, 0.3739], ["Si", 0.5058, 0.7535, 0.3732], ["Si", 0.7426, 0.4998, 0.372], ["Si", 0.125, 0.125, 0.326], ["Si", 0.375, 0.375, 0.326], ["Si", 0.125, 0.625, 0.326], ["Si", 0.375, 0.875, 0.326], ["Si", 0.625, 0.125, 0.326], ["Si", 0.875, 0.375, 0.326], ["Si", 0.625, 0.625, 0.326], ["Si", 0.875, 0.875, 0.326], ["Si", 0.0, 0.0, 0.2794], ["Si", 0.25, 0.25, 0.2794], ["Si", 0.0, 0.5, 0.2794], ["Si", 0.25, 0.75, 0.2794], ["Si", 0.5, 0.0, 0.2794], ["Si", 0.75, 0.25, 0.2794], ["Si", 0.5, 0.5, 0.2794], ["Si", 0.75, 0.75, 0.2794], ["Si", 0.125, 0.375, 0.2329], ["Si", 0.375, 0.125, 0.2329], ["Si", 0.125, 0.875, 0.2329], ["Si", 0.375, 0.625, 0.2329], ["Si", 0.625, 0.375, 0.2329], ["Si", 0.875, 0.125, 0.2329], ["Si", 0.625, 0.875, 0.2329], ["Si", 0.875, 0.625, 0.2329], ["Si", 0.0, 0.25, 0.1863], ["Si", 0.25, 0.0, 0.1863], ["Si", 0.0, 0.75, 0.1863], ["Si", 0.25, 0.5, 0.1863], ["Si", 0.5, 0.25, 0.1863], ["Si", 0.75, 0.0, 0.1863], ["Si", 0.5, 0.75, 0.1863], ["Si", 0.75, 0.5, 0.1863], ["Si", 0.125, 0.125, 0.1397], ["Si", 0.375, 0.375, 0.1397], ["Si", 0.125, 0.625, 0.1397], ["Si", 0.375, 0.875, 0.1397], ["Si", 0.625, 0.125, 0.1397], ["Si", 0.875, 0.375, 0.1397], ["Si", 0.625, 0.625, 0.1397], ["Si", 0.875, 0.875, 0.1397], ["Si", 0.9999, 0.9987, 0.0918], ["Si", 0.2522, 0.2441, 0.0907], ["Si", 0.0032, 0.4973, 0.0923], ["Si", 0.2499, 0.7463, 0.0954], ["Si", 0.5046, 0.9972, 0.0908], ["Si", 0.7506, 0.2458, 0.0922], ["Si", 0.5052, 0.4996, 0.0944], ["Si", 0.752, 0.7452, 0.0916], ["Si", 0.1237, 0.3699, 0.0439], ["Si", 0.3786, 0.1174, 0.0417], ["Si", 0.1252, 0.8647, 0.0483], ["Si", 0.3757, 0.6228, 0.0505], ["Si", 0.6307, 0.378, 0.0466], ["Si", 0.8624, 0.1105, 0.0429], ["Si", 0.6248, 0.864, 0.043], ["Si", 0.8836, 0.6237, 0.0443], ["Si", 0.9746, 0.2547, 0.0024], ["Si", 0.2687, 0.9588, 0.0015], ["Si", 0.9932, 0.7624, 0.996], ["Si", 0.2764, 0.4822, 0.0037], ["Si", 0.4847, 0.2768, 0.0019], ["Si", 0.7681, 0.9546, 0.992], ["Si", 0.4753, 0.755, 0.9995], ["Si", 0.7754, 0.4834, 0.9991], ["O", 0.5567, 0.1192, 0.8772], ["Zr", 0.1712, 0.4322, 0.7368], ["O", 0.6261, 0.5751, 0.6781], ["O", 0.6051, 0.3106, 0.8127], ["O", 0.023, 0.6371, 0.655], ["O", 0.1799, 0.9921, 0.958], ["O", 0.1797, 0.7789, 0.6996], ["Al", 0.6838, 0.9404, 0.7532], ["Zr", 0.5572, 0.3105, 0.8862], ["O", 0.6465, 0.7474, 0.8761], ["Zr", 0.2451, 0.9409, 0.6661], ["O", 0.7068, 0.9751, 0.941], ["Zr", 0.9826, 0.7925, 0.6946], ["O", 0.7824, 0.6823, 0.5977], ["Zr", 0.6356, 0.6578, 0.8132], ["O", 0.8346, 0.6712, 0.7015], ["Zr", 0.0861, 0.0537, 0.9058], ["O", 0.1148, 0.3156, 0.7914], ["Al", 0.9766, 0.2268, 0.8014], ["Al", 0.743, 0.3785, 0.7466], ["Zr", 0.703, 0.7473, 0.6575], ["O", 0.5014, 0.5579, 0.5142], ["O", 0.8746, 0.8619, 0.6451], ["Al", 0.3345, 0.5913, 0.816], ["O", 0.3709, 0.3847, 0.4882], ["Zr", 0.9182, 0.3469, 0.9082], ["O", 0.382, 0.8842, 0.479], ["O", 0.9218, 0.1855, 0.7005], ["O", 0.7511, 0.3007, 0.8846], ["O", 0.0666, 0.9739, 0.6923], ["O", 0.2228, 0.5935, 0.7711], ["O", 0.8192, 0.4025, 0.696], ["Al", 0.9299, 0.5228, 0.6864], ["O", 0.0025, 0.529, 0.7445], ["O", 0.3709, 0.3705, 0.9921], ["O", 0.4265, 0.6919, 0.6917], ["Al", 0.749, 0.3879, 0.8316], ["O", 0.744, 0.2518, 0.6206], ["Zr", 0.1904, 0.3296, 0.8591], ["O", 0.4733, 0.5967, 0.7847], ["O", 0.9754, 0.0935, 0.6065], ["O", 0.2778, 0.4867, 0.6831], ["O", 0.584, 0.8095, 0.7701], ["O", 0.8473, 0.9294, 0.7388], ["O", 0.5294, 0.6827, 0.9557], ["O", 0.3595, 0.3788, 0.7534], ["O", 0.0637, 0.3958, 0.6776], ["O", 0.889, 0.867, 0.9818], ["Zr", 0.3712, 0.0961, 0.8615], ["Zr", 0.9377, 0.5983, 0.8052], ["Al", 0.9548, 0.0497, 0.7244], ["O", 0.0247, 0.5939, 0.4922], ["O", 0.7385, 0.2213, 0.5178], ["O", 0.8746, 0.4773, 0.624], ["Zr", 0.9155, 0.903, 0.8118], ["O", 0.2339, 0.7293, 0.5155], ["Al", 0.4029, 0.7109, 0.6273], ["O", 0.536, 0.0472, 0.514], ["O", 0.2485, 0.0972, 0.6202], ["O", 0.7035, 0.7113, 0.5106], ["O", 0.9896, 0.073, 0.7837], ["O", 0.458, 0.9173, 0.8593], ["O", 0.7401, 0.5373, 0.9486], ["O", 0.8733, 0.8751, 0.4863], ["O", 0.0855, 0.4332, 0.9042], ["Al", 0.6308, 0.621, 0.9164], ["O", 0.2905, 0.3384, 0.5935], ["O", 0.3742, 0.8609, 0.9825], ["Zr", 0.4585, 0.5, 0.7062], ["O", 0.223, 0.176, 0.896], ["O", 0.0036, 0.2252, 0.8621], ["O", 0.4868, 0.3925, 0.645], ["O", 0.5054, 0.2642, 0.5706], ["Al", 0.5319, 0.0351, 0.6878], ["O", 0.3863, 0.2934, 0.8628], ["Zr", 0.1753, 0.4624, 0.622], ["O", 0.0563, 0.7092, 0.9496], ["Zr", 0.4072, 0.2148, 0.6295], ["O", 0.4255, 0.1758, 0.6964], ["O", 0.6264, 0.4982, 0.5807], ["O", 0.5543, 0.7321, 0.6053], ["Zr", 0.6375, 0.1256, 0.5626], ["O", 0.3694, 0.1215, 0.7967], ["O", 0.8782, 0.3704, 0.9814], ["Al", 0.648, 0.6549, 0.5618], ["O", 0.4004, 0.938, 0.7043], ["O", 0.0005, 0.1987, 0.95], ["O", 0.0249, 0.0225, 0.5241], ["O", 0.9952, 0.7634, 0.5677], ["O", 0.6035, 0.0812, 0.7422], ["O", 0.3212, 0.8152, 0.7801], ["Zr", 0.9214, 0.2668, 0.6411], ["O", 0.8367, 0.2985, 0.7876], ["Zr", 0.9075, 0.9314, 0.5791], ["Zr", 0.6826, 0.4225, 0.6408], ["O", 0.2999, 0.8316, 0.62], ["O", 0.0329, 0.7856, 0.7708], ["O", 0.3062, 0.7032, 0.8612], ["O", 0.6072, 0.5121, 0.8699], ["O", 0.885, 0.468, 0.8528], ["O", 0.7327, 0.9639, 0.8175], ["O", 0.2657, 0.4901, 0.8531], ["O", 0.0832, 0.5562, 0.5759], ["Zr", 0.4456, 0.443, 0.5666], ["O", 0.596, 0.3618, 0.723], ["O", 0.7405, 0.9747, 0.5717], ["O", 0.3437, 0.5735, 0.6021], ["O", 0.5477, 0.2647, 0.9518], ["O", 0.0609, 0.3098, 0.5948], ["O", 0.6336, 0.8974, 0.6909], ["Zr", 0.1626, 0.6153, 0.903], ["O", 0.7374, 0.5105, 0.7859], ["O", 0.8145, 0.7339, 0.8085], ["O", 0.9554, 0.9547, 0.8735], ["O", 0.2084, 0.2113, 0.5109], ["O", 0.8819, 0.3894, 0.4808], ["O", 0.5357, 0.077, 0.6278], ["Al", 0.1863, 0.7462, 0.7571], ["Zr", 0.6375, 0.9489, 0.8777], ["Al", 0.0975, 0.6731, 0.5344], ["O", 0.2198, 0.9638, 0.8597], ["Al", 0.9393, 0.6234, 0.6003], ["O", 0.0494, 0.662, 0.8501], ["Zr", 0.4857, 0.2345, 0.7631], ["Al", 0.4453, 0.8044, 0.7362], ["O", 0.2576, 0.5525, 0.9558], ["Zr", 0.1283, 0.1576, 0.5688], ["Al", 0.3208, 0.8499, 0.8407]]}, "definitions": "The barrier for holes is the channel's valence edge less the insulator's, and that for electrons is the insulator's conduction edge less the channel's. By our own rule, the glass's valence edge passes over one filled level for every 20 anions, which in oxides usually puts it 0.2 to 0.7 eV under the highest, and with nitrogen can put it further. Its conduction edge passes over up to as many empty levels that are spread over fewer than ten atoms.", "run_times": ["r²SCAN and HSE06 on the channel's crystal in our DFT code (8 atoms): 26 s on 16 vCPUs (Intel Xeon).", "melt, quench and vibrations of the glass with PET-MAD, 6 runs (112 atoms): 2,454 to 3,212 s each on 4 vCPUs (AMD EPYC).", "r²SCAN relaxation of the glass in our DFT code, 6 runs (112 atoms): 98 to 473 s each on 16 vCPUs (AMD EPYC, Intel Xeon).", "levels of the glass in our DFT code, once with HSE06 and twice with dielectric-dependent PBE0, 6 runs (112 atoms): 279 to 484 s each on 16 vCPUs (AMD EPYC, Intel Xeon).", "melt and quench of the insulator on the channel with PET-MAD, 10 runs (216 atoms): 499 to 1,306 s each on 16 vCPUs (AMD EPYC, Intel Xeon).", "r²SCAN relaxation of the stack in our DFT code, 10 runs (216 atoms): 125 to 631 s each on 16 vCPUs (Intel Xeon)."]}